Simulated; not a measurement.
{"formula": "Y3ZnAl3Si2", "space_group": "P-62m", "property": "electric field gradients and quadrupole couplings", "method": {"name": "r²SCAN", "program": "dft", "known_error": "In our tests on 74 crystals, 83 quadrupole couplings of various elements lay typically 10% from the measured ones, and within 25% four times in five, though small ones can be far off."}, "notes": ["The gradients are for atoms at rest. Vzz is the tensor's principal value of largest size. A coupling is the size of eQVzz/h, for the isotope's tabulated quadrupole moment Q (Stone, IAEA, INDC(NDS)-0833, 2021)."], "caution": "Some of these results are doubtful; see the notes after them.", "values": {"sites": {"Y": {"Vzz_1e21_V_per_m2": 3.48, "asymmetry": 0.2}, "Zn": {"Vzz_1e21_V_per_m2": -1.9, "asymmetry": 0.0, "isotope": "67Zn", "quadrupole_coupling_size_MHz": 5.61, "highest_NQR_line_MHz": 1.68}, "Al": {"Vzz_1e21_V_per_m2": 0.55, "asymmetry": 0.03, "Vzz_axis": "at right angles to c", "isotope": "27Al", "quadrupole_coupling_size_MHz": 1.95, "highest_NQR_line_MHz": 0.584}, "Si": {"Vzz_1e21_V_per_m2": -3.19, "asymmetry": 0.0}}}, "structure": {"cell": {"a": 6.987, "c": 4.159}, "sites": [["Y", "3f", 0.4037, 0, 0], ["Zn", "1a", 0, 0, 0], ["Al", "3g", 0.7561, 0, 0.5], ["Si", "2d", "1/3", "2/3", 0.5]], "relaxed_in": "r²SCAN", "starting_structure": "a calculated one from the Alexandria database"}, "ground_state": {"method": "r²SCAN", "program": "dft", "energy_above_hull_meV_per_atom": 18, "magnetic_order": "none"}, "notes_on_the_results": {"notes": ["Among the atoms of Al, Vzz lies along 3 different directions.", "By Löwdin's projections, Al's p orbital along the axis of Vzz holds 0.74 electrons, and the two across it 0.84 each on average. These counts move charge from anions to cations, so they compare only between sites with like neighbours, and to about 0.03 electron. In our tests an imbalance of under 0.2 electron followed the gradient poorly.", "At Y, Zn and Si, a coarser mesh of k-points may change the gradient by up to a quarter, or by 0.04 × 10²¹ V/m² where it is small."]}, "run_times": {"this_property": ["r²SCAN single point with electric field gradients (9 atoms, 2,880 k-points): 12 s on 16 vCPUs (AMD EPYC).", "r²SCAN single point with electric field gradients (9 atoms, 1,215 k-points): 19 s on 4 vCPUs (AMD EPYC).", "r²SCAN single point (9 atoms, 588 k-points): 19 s on 4 vCPUs (AMD EPYC).", "Together these used 5.7 vCPU-minutes."]}}